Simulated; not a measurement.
{"formula": "Na2Cd2F7", "space_group": "Cmmm", "property": "electric field gradients and quadrupole couplings", "method": {"name": "r²SCAN", "program": "dft", "known_error": "In our tests on 74 crystals, none a known magnet or with a U, 83 quadrupole couplings lay typically 10% from the measured ones, but small ones can be far off, and in four salts with nearly degenerate d orbitals Fe's Mössbauer splittings were mostly 1.6 to 3 times too large."}, "notes": ["The gradients are for atoms at rest. Vzz is the tensor's principal value of largest size. A coupling is the size of eQVzz/h, for the isotope's tabulated quadrupole moment Q (Stone, IAEA, INDC(NDS)-0833, 2021). A site's number counts its element's sites in the structure's order.", "The gradients are those of the magnetic state, whose order, uneven filling of the orbitals or slight distortion can give a site a gradient or an asymmetry that the structure's symmetry forbids. Where it makes a site's atoms differ, the largest is given. An NQR line leaves out the hyperfine field of that order, which would split it.", "The remaining notes are on the crystal's structure and ground state.", "r²SCAN can give a metal moments that are too large, or that the real one lacks, and can choose the wrong order."], "caution": "Some of these results are doubtful; see the notes after them.", "values": {"sites": {"Na": {"Vzz_1e21_V_per_m2": 0.85, "asymmetry": 0.21, "Vzz_axis": "along a", "isotope": "23Na", "quadrupole_coupling_size_MHz": 2.13, "highest_NQR_line_MHz": 1.07}, "Cd": {"Vzz_1e21_V_per_m2": 1.67, "asymmetry": 0.95}, "F1": {"Vzz_1e21_V_per_m2": 15.6, "asymmetry": 0.16}, "F2": {"Vzz_1e21_V_per_m2": 7.63, "asymmetry": 0.63}, "F3": {"Vzz_1e21_V_per_m2": 8.82, "asymmetry": 0.48}}}, "structure": {"cell": {"a": 7.189, "b": 7.913, "c": 5.517}, "sites": [["Na", "4g", 0.2347, 0, 0], ["Cd", "4j", 0, 0.2268, 0.5], ["F", "2c", 0.5, 0, 0.5], ["F", "4k", 0, 0, 0.2601], ["F", "8m", 0.25, 0.25, 0.2515]], "relaxed_in": "r²SCAN", "starting_structure": "a calculated one from the Alexandria database"}, "ground_state": {"method": "r²SCAN", "program": "dft", "energy_above_hull_meV_per_atom": 81, "magnetic_order": "ferromagnetic", "kind_of_order_is_decided_in_this_method": false}, "notes_on_the_results": {"notes": ["At Cd, F1, F2 and F3, a coarser mesh of k-points may change the gradient by up to a quarter, or by 0.04 × 10²¹ V/m² where it is small.", "Where the asymmetry is near 1, Vzz's sign and axis say little.", "The remaining notes are on the crystal's structure and ground state.", "The crystal's carriers and moments are those of holes in its anions' p bands. A functional without exact exchange spreads such holes too far, and so can a hybrid on the same symmetric structure. A real crystal would probably trap them, on single anions or in bonds between two, and not be a magnetic metal."]}, "run_times": {"this_property": ["r²SCAN single point with electric field gradients, 2 runs (11 atoms, spin-polarised): 22 s (1,200 k-points) and 26 s (600 k-points) on 16 vCPUs."]}}